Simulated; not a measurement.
{"formula": "Ba2Au6AlBi", "space_group": "R-3m", "property": "Mössbauer parameters", "of": {"nucleus": "197Au"}, "method": {"name": "r²SCAN", "program": "dft", "known_error": "Those of linear gold(I) were 11 to 38% too small, and those of square-planar gold(III) up to 1.9 mm/s off, most of all where the measured one is near zero."}, "notes": ["Spin–orbit coupling is left out, which can move the gradients at and beside Au and Bi. In our tests it moved some heavy elements' by next to nothing, and Bi's in Bi₂Se₃ by over half.", "The line was fitted to shifts from −1.47 to +2.45 mm/s, so one outside that range may be further off."], "values": {"sites": {"Au1": {"isomer_shift_mm_per_s": null, "quadrupole_splitting_mm_per_s": -2.09, "Vzz_1e21_V_per_m2": -19.7, "asymmetry": 0.13, "Vzz_axis": "at 17° to its shortest bond (to Al)"}, "Au2": {"isomer_shift_mm_per_s": null, "quadrupole_splitting_mm_per_s": -1.92, "Vzz_1e21_V_per_m2": -17.8, "asymmetry": 0.33, "Vzz_axis": "towards a neighbouring Al"}}}, "structure": {"cell": {"a": 6.806, "c": 38.674}, "sites": [["Ba", "6c", 0, 0, 0.1122], ["Ba", "6c", 0, 0, 0.2787], ["Au", "18h", 0.1352, 0.8648, 0.1922], ["Au", "18h", 0.1401, 0.8599, 0.6415], ["Al", "3a", 0, 0, 0], ["Al", "3b", 0, 0, 0.5], ["Bi", "6c", 0, 0, 0.4221]], "relaxed_in": "r²SCAN", "starting_structure": "a calculated one from the Alexandria database"}, "ground_state": {"method": "r²SCAN", "program": "dft", "energy_above_hull_meV_per_atom": 71, "magnetic_order": "none"}, "notes_on_the_results": {"notes": ["The parameters are for atoms at rest. Velocities are for the γ ray of 77.3 keV. The splitting has the sign of eQVzz, for the ground level's tabulated quadrupole moment Q of +547 mb (Stone, IAEA, INDC(NDS)-0833, 2021). A site's number counts its element's sites in the structure's order.", "At Au1 the isomer shift comes out as +3.89 mm/s.", "At Au2 the isomer shift comes out as +3.96 mm/s.", "By Löwdin's projections in the DFT code, Au1's d orbitals hold 9.71 electrons, and dxy + dx²−y² − (dxz + dyz)/2 − dz² is +0.07, with z along the axis of Vzz; Au2's d orbitals hold 9.72 electrons, and dxy + dx²−y² − (dxz + dyz)/2 − dz² is +0.07, with z along the axis of Vzz. These counts move charge from anions to cations, so they compare only between sites with like neighbours, and to about 0.03 electron. A positive imbalance makes Vzz more positive, but uneven p orbitals, which aren't counted, often outweigh it.", "The isomer shift is against a source in Pt, from the density at the nucleus by a straight line that is fitted to the measured shifts of 12 sites. It misses those by nearly a fifth of their range, so the shift isn't given as a value."]}, "run_times": {"this_property": ["r²SCAN single point with electric field gradients (20 atoms, 400 k-points): 3.4 min on 4 vCPUs (Intel Xeon).", "r²SCAN single point with electric field gradients on a coarser k-mesh as a check (20 atoms, 242 k-points): 56 s on 4 vCPUs (Intel Xeon).", "r²SCAN single point (20 atoms, 242 k-points): 54 s on 16 vCPUs (Intel Xeon).", "Together these used 32 vCPU-minutes."]}}